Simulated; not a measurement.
{"formula": "Zr3Pt4Si4", "space_group": "Immm", "property": "orbital make-up of the electronic states", "method": {"name": "r²SCAN, with Löwdin's projections of the states", "program": "our DFT code", "known_error": "In our tests on 61 crystals, our DFT code and VASP agreed within 0.05 eV on a centre and 1 point on a share nine times in ten, but another choice of orbitals often changes a share by 10 to 60% of itself, and typically moves a centre by 0.1 eV, or by 0.3 for an early metal's d and 0.7 for a metal's p."}, "notes": ["Our DFT code projects the states on free atoms' orbitals, made orthogonal by Löwdin's method, and our own script averages over energy, so counts and shares are approximate.", "A shell's centre is the mean energy of the middle 80% of its filled states, over all its element's atoms, and its marks are the means around their 10% and 90% points. Its count includes its share of the bonds, so a formally empty shell has one too.", "Energies are from the Fermi level, and states are counted down to −12 eV, or −17 for Zr 4d and Si 3p. A shell may have gaps between its marks, so its centre is a mean and needn't be a level. Weight in a distant band can pull a mark far out, and the centre too.", "Densities of states are of both spins, and are converged to about 5%, except beside narrow peaks and in dips. Those at the Fermi level are averaged over about 0.1 eV, so beside a steep edge they take in its tail.", "The rest of the states lies in shells that aren't named, such as most elements' outer s, or in no orbital, as between the atoms. Most metals' empty p shells aren't projected on, so their neighbours' counts and shares take in part of that weight.", "These states are calculated without spin–orbit coupling, which would split Pt 5d."], "structure": {"cell": {"a": 4.026, "b": 6.802, "c": 13.052}, "sites": [["Zr", "2a", 0, 0, 0], ["Zr", "4j", 0.5, 0, 0.3796], ["Pt", "8l", 0, 0.2942, 0.3273], ["Si", "4h", 0, 0.1852, 0.5], ["Si", "4i", 0, 0, 0.2134]], "relaxed_in": "r²SCAN", "starting_structure": "a calculated one from the Alexandria database"}, "values": {"filled_shells": {"Zr 4d": {"electrons_per_atom": 3.1, "centre_eV": -2.9, "lower_mark_eV": -7.5, "upper_mark_eV": -0.5}, "Pt 5d": {"electrons_per_atom": 8.9, "centre_eV": -4.68, "lower_mark_eV": -6.9, "upper_mark_eV": -2.2}, "Si 3p": {"electrons_per_atom": 3.0, "centre_eV": -4.44, "lower_mark_eV": -7.5, "upper_mark_eV": -1.2}}, "states_at_the_fermi_level_per_eV_per_atom": 0.19, "mean_states_per_eV_per_atom_in_ranges_from_the_fermi_level": {"−1.5 to 0 eV": 0.41, "−0.3 to 0 eV": 0.33, "0 to 0.3 eV": 0.21, "0 to 1.5 eV": 0.46}, "shares_at_the_fermi_level_percent": {"Zr 4d": 48, "Pt 5d": 27, "Si 3p": 16, "the rest": 8}, "states_at_the_fermi_level_per_eV_per_atom_of_its_element": {"Zr 4d": 0.33, "Pt 5d": 0.14, "Si 3p": 0.083}}, "ground_state": {"method": "r²SCAN", "program": "our DFT code", "energy_above_hull_meV_per_atom": 40, "magnetic_order": "none"}, "notes_on_the_results": {"notes": ["Within 1.5 eV of the Fermi level the density of states, per eV and atom and averaged over about 0.1 eV, is highest (0.66) at +0.75 eV. Within 1.5 eV of the Fermi level it is lowest (0.16) at +0.05 eV."]}, "run_times": {"this_property": ["Our DFT code, r²SCAN single point with density of states (11 atoms, 9×9×9 k-mesh, 17×17×17 k-mesh for the density of states): 53 s on 16 vCPUs (AMD EPYC)."]}}